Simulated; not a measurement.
{"material": "Al0.75Sc0.25N with Y on 16.7% of the cation sites, as a (0001) film at -2% biaxial strain", "series": ["Wurtzites with 8 Y on cation sites, in a cell of 48 formula units, as a film at -2% strain: the host changes", "Al0.75Sc0.25N with 8 X on cation sites, in a cell of 48 formula units, as a film at -2% strain: the element X changes", "Al0.75Sc0.25N with n Y on cation sites, in a cell of 48 formula units, as a film at -2% strain: the number n changes", "Al0.75Sc0.25N with 8 Y on cation sites, in a cell of 48 formula units, as a film: the strain changes"], "method": "Plane-wave PAW DFT in our DFT code, with static nuclei, in a neutral periodic cell of 48 formula units, Al28Sc12Y8N48. Structures were searched with the learned potential PET-MAD, which also proposed the steps, and relaxed on r²SCAN+rVV10's forces at the k-point (¼, ¼, ¼). Values in r²SCAN, PBEsol and LDA are each relaxed again in that functional, on its own lattice, and HSE06's are single points on the r²SCAN+rVV10 structures. Energies, gaps and charges are taken on four k-points that include Γ, after a search for lower electronic states, which also tries spin in the main method, and in the others if the gap is narrow. A gap is between the last filled and the first empty level there, a defect's included. The smooth cutoff is centred at 570 eV, or 510 eV in HSE06. The film is a bulk cell with no surfaces, whose plane is held at this strain from the same composition's stress-free wurtzite phase (positive is tensile). Its height is free. The cations are in one fixed quasi-random arrangement. Coordinations are Hoppe's effective ones, with their weighted bond lengths. The dopants' and vacancies' sites aren't searched again in the reversed state, so it can differ in energy. Uniform reversal is a climbing elastic band on which the columns of atoms along c are held in step. The atoms are otherwise free. A barrier is its top over the starting state. That top wasn't tested for a second unstable direction, so a lower way may lie beside it. The polarisation is half the charge that a reversal moves along c, by Berry phases. Those phases, and the images' and the reversed state's energies, are at (¼, ¼, ¼). The steepest slope is the field along c at which the band's own path would run downhill throughout. Nothing is relaxed in a field, so it only estimates the intrinsic coercive field. Real films switch by nuclei and moving walls, at lower fields. The free path holds no atoms, and its barrier depends on the cell's size. It was searched with PET-MAD, on which its way between the saddles rests. The other methods have only the saddle that is highest in the main one.", "known_errors": ["The checks against measurements give mean differences, for r²SCAN+rVV10 unless another method is named. Our marks were set beforehand. A value's is in brackets, and changes between compositions or stresses have to be within 50% of their size, with 80% going the right way.", "The polarisation, against the remanent one of AlScN, AlBN, AlYN, AlGdN, GaScN and ZnMgO films: 7% off on 15 values (mark 10%); the changes are 37% off; 6 of 6 go the right way. This met our marks.", "The steepest slope of a uniform reversal's energy against its polarisation, in stress-free cells, against alloy films' coercive fields: 4.0 times as large on 9 values (mark 50%). This missed our marks. In clamped AlScN it's 6 times. Films switch by nuclei and moving walls.", "That slope's relative changes, against those of coercive fields: the changes are 39% off; 12 of 14 go the right way. This met our marks.", "Barriers have no measured values. Other dopants weren't checked, nor the effects of vacancies.", "VASP's r²SCAN+rVV10 differs by 1% on 6 barriers (of 228 meV per formula unit on average).", "In undoped crystals, on 24 barriers (of 409 meV per formula unit on average), the differences from the RPA are 3% for r²SCAN+rVV10, 4% for r²SCAN, 8% for PBEsol, 4% for LDA and 2% for HSE06.", "The free path is searched twice, the second time harder, and the lower sound one is kept. ", "Our DFT code warns that the Berry phases' mesh is coarse, but 2×2×4 k-points changed 7 polarisations by 0.2% at most.", "Another quasi-random arrangement of the dopants changed 12 uniform barriers by 4% on average, and 19 meV per formula unit at most."], "starting_state": {"r²SCAN+rVV10": {"a_A": 3.284, "c_A": 5.188, "c_over_a": 1.579, "mean_u": 0.3885, "least_and_most_buckling_of_a_column_A": [0.33, 0.74], "volume_per_cation_site_A3": 24.23, "by_element": {"Al": {"coordination": 3.9, "bond_A": 1.904, "bader_charge_e": 2.49}, "Y": {"coordination": 4.0, "bond_A": 2.201, "bader_charge_e": 1.95}, "Sc": {"coordination": 4.0, "bond_A": 2.081, "bader_charge_e": 1.87}, "N": {"coordination": 3.6, "bond_A": 1.958, "bader_charge_e": -2.25}}, "mean_stress_in_the_plane_GPa": -5.1}, "gap_eV": {"r²SCAN+rVV10": 3.43, "HSE06": 4.26}}, "uniform_reversal": {"by the layered hexagonal structure": {"motion": "Each buckled layer flattens, and buckles the other way.", "barrier_meV_per_formula_unit": {"r²SCAN+rVV10": 356.4, "r²SCAN": 367.5, "PBEsol": 303.8, "LDA": 298.8, "HSE06": 355.3}, "polarisation_uC_per_cm2": {"r²SCAN+rVV10": 112.9, "r²SCAN": 113.3, "PBEsol": 111.4, "LDA": 112.2}, "steepest_slope_as_a_field_there_and_back_MV_per_cm": {"r²SCAN+rVV10": [30.8, 32.7], "r²SCAN": [31.2, 31.6], "PBEsol": [32.0, 31.5], "LDA": [33.6, 33.8]}, "reversed_state's_energy_meV_per_formula_unit": {"r²SCAN+rVV10": -3.1, "r²SCAN": -3.2, "PBEsol": -2.9, "LDA": -2.7}, "r²SCAN+rVV10": {"anions'_mean_travel_against_the_cations_A": 1.158, "effective_charge_of_an_anion_over_that_travel_e": -2.95, "images": {"charge_switched_uC_per_cm2": [0.0, 0.2, 1.1, 3.5, 13.9, 55.4, 113.3, 159.0, 197.0, 216.8, 223.4, 225.2, 225.9], "energy_meV_per_formula_unit": [0.0, 1.0, 6.2, 18.5, 64.7, 236.7, 355.4, 278.4, 128.8, 41.6, 8.8, -0.4, -3.1], "largest_force_left_eV_per_A": 0.05}}, "top": {"r²SCAN+rVV10": {"a_A": 3.284, "c_A": 4.714, "c_over_a": 1.435, "mean_u": 0.5004, "least_and_most_buckling_of_a_column_A": [-0.02, 0.02], "volume_per_cation_site_A3": 22.02, "by_element": {"Al": {"coordination": 3.3, "bond_A": 1.84, "bader_charge_e": 2.5}, "Y": {"coordination": 4.3, "bond_A": 2.186, "bader_charge_e": 1.93}, "Sc": {"coordination": 4.1, "bond_A": 2.048, "bader_charge_e": 1.85}, "N": {"coordination": 3.2, "bond_A": 1.906, "bader_charge_e": -2.24}}, "mean_stress_in_the_plane_GPa": -28.1}, "gap_eV": {"r²SCAN+rVV10": 1.71, "HSE06": 2.37}}}}, "lowest_free_path_found": {"search": "PET-MAD relaxed 10 paths, towards 1 reversed state. The one that was kept, by its r²SCAN+rVV10 top, began as the route by the layered hexagonal structure, taken by single columns. It has 20 high summits in PET-MAD, of which r²SCAN+rVV10 refined 1.", "barrier_meV_per_formula_unit": {"r²SCAN+rVV10": 50.2, "r²SCAN": 47.8, "PBEsol": 46.9, "LDA": 49.0, "HSE06": 46.1}, "r²SCAN+rVV10": {"barrier_eV_per_cell": 2.41, "barrier_over_the_lowest_uniform_one": 0.14, "columns_at_the_top": {"under a fifth of the way": 3, "on their way": 1, "over four fifths of the way": 20}}, "top": {"r²SCAN+rVV10": {"a_A": 3.284, "c_A": 5.237, "c_over_a": 1.595, "mean_u": 0.5797, "least_and_most_buckling_of_a_column_A": [-0.75, 0.68], "volume_per_cation_site_A3": 24.47, "by_element": {"Al": {"coordination": 3.9, "bond_A": 1.897, "bader_charge_e": 2.49}, "Y": {"coordination": 4.0, "bond_A": 2.208, "bader_charge_e": 1.96}, "Sc": {"coordination": 4.0, "bond_A": 2.075, "bader_charge_e": 1.87}, "N": {"coordination": 3.5, "bond_A": 1.951, "bader_charge_e": -2.25}}, "mean_stress_in_the_plane_GPa": -5.9}, "gap_eV": {"r²SCAN+rVV10": 3.22, "HSE06": 3.97}}}, "changes": {"from": "Al0.75Sc0.25N with Y on 16.7% of the cation sites, as a (0001) film at 0% biaxial strain", "the barrier to uniform reversal by the layered hexagonal structure, in meV per formula unit": {"r²SCAN+rVV10": 119.5, "r²SCAN": 121.1, "PBEsol": 112.1, "LDA": 111.0, "HSE06": 122.7, "methods_agree_on_the_sign": "yes"}, "the barrier on the lowest free path found, in meV per formula unit": {"r²SCAN+rVV10": 0.5, "r²SCAN": 0.6, "PBEsol": -0.4, "LDA": -0.5, "HSE06": 0.2, "methods_agree_on_the_sign": "too close to tell"}, "the polarisation that reverses by the layered hexagonal structure, in μC/cm²": {"r²SCAN+rVV10": 12.9, "r²SCAN": 12.5, "PBEsol": 13.8, "LDA": 14.6, "methods_agree_on_the_sign": "yes"}}, "r²SCAN+rVV10_structure_at_the_top_by_the_layered_hexagonal_structure": {"cell_A": [[9.853, 0.0, 0.0], [0.0, 11.378, 0.0], [0.0, 0.0, 9.429]], "fractional_positions": {"Al": "0.9897 0.9993 0.9954; 0.1571 0.2547 0.9765; 0.0043 0.1591 0.2158; 0.2077 0.4107 0.2179; 0.9904 0.9982 0.4495; 0.9902 0.1492 0.7266; 0.0364 0.4996 0.9917; 0.1571 0.9253 0.2166; 0.0356 0.5068 0.4561; 0.1400 0.7597 0.4734; 0.9787 0.6755 0.7247; 0.1485 0.9247 0.7275; 0.3363 0.1701 0.2148; 0.5291 0.4050 0.2309; 0.5111 0.2473 0.4710; 0.3618 0.5050 0.9827; 0.4699 0.7551 0.9892; 0.4880 0.9248 0.2083; 0.4673 0.7493 0.4525; 0.4855 0.9260 0.7397; 0.8517 0.2395 0.9898; 0.6688 0.1670 0.2017; 0.8385 0.2477 0.4517; 0.6729 0.1575 0.7469; 0.8071 0.7532 0.9694; 0.8195 0.9226 0.2212; 0.6942 0.4869 0.4632; 0.8299 0.9182 0.7289", "Y": "0.1623 0.2507 0.4675; 0.2193 0.4215 0.7323; 0.9669 0.6700 0.2224; 0.6571 0.0117 0.4748; 0.9002 0.3984 0.7165; 0.7133 0.5002 0.9703; 0.7973 0.7447 0.4843; 0.6180 0.6622 0.7259", "Sc": "0.1341 0.7518 0.9652; 0.3148 0.0050 0.9759; 0.5019 0.2536 0.9739; 0.3241 0.9934 0.4696; 0.3255 0.1668 0.7280; 0.5459 0.4024 0.7042; 0.2991 0.6652 0.2204; 0.3781 0.5147 0.4600; 0.2981 0.6759 0.7166; 0.6646 0.9948 0.9765; 0.8759 0.4035 0.2229; 0.6267 0.6616 0.2168", "N": "0.9889 0.9976 0.2179; 0.1710 0.2490 0.2192; 0.9818 0.1533 0.4506; 0.1969 0.4345 0.4663; 0.9880 0.9961 0.7274; 0.1340 0.2456 0.7270; 0.0088 0.1577 0.9939; 0.2010 0.4171 0.9824; 0.0555 0.4979 0.2154; 0.1413 0.7701 0.2107; 0.9934 0.6612 0.4749; 0.1439 0.9169 0.4628; 0.0575 0.5339 0.7324; 0.1247 0.7707 0.7311; 0.9533 0.6496 0.9746; 0.1452 0.9224 0.9817; 0.3228 0.0088 0.2207; 0.5025 0.2453 0.2102; 0.3567 0.1677 0.4789; 0.5376 0.4015 0.4665; 0.3164 0.9941 0.7257; 0.5127 0.2309 0.7338; 0.3180 0.1791 0.9648; 0.5171 0.4245 0.9690; 0.3720 0.4913 0.2277; 0.4632 0.7666 0.2120; 0.3008 0.6837 0.4647; 0.4887 0.9005 0.4665; 0.4043 0.5245 0.7159; 0.4538 0.7756 0.7303; 0.3155 0.6610 0.9764; 0.4857 0.9141 0.9820; 0.6549 0.0054 0.2165; 0.8381 0.2330 0.2147; 0.6752 0.1925 0.4643; 0.8749 0.4123 0.4591; 0.6591 0.9946 0.7357; 0.8330 0.2215 0.7276; 0.6855 0.1715 0.9828; 0.8988 0.3931 0.9791; 0.6939 0.4856 0.2252; 0.7821 0.7678 0.2239; 0.6047 0.6384 0.4604; 0.8390 0.9205 0.4678; 0.7166 0.4922 0.7070; 0.8179 0.7582 0.7290; 0.6378 0.6832 0.9780; 0.8395 0.9092 0.9827"}}, "run_times": ["one route's r²SCAN+rVV10 relaxations and elastic bands in our DFT code, with starts and steps from PET-MAD (96 atoms): 2,002 s on 8 vCPUs (Intel Xeon).", "a search for paths with PET-MAD, and its r²SCAN+rVV10 saddles in our DFT code, 2 runs (96 atoms): 4,038 to 4,958 s each on 16 vCPUs (AMD EPYC, Intel Xeon).", "r²SCAN+rVV10 single points in our DFT code, with a search for lower electronic states and Bader charges (96 atoms): 484 s on 8 vCPUs (AMD EPYC).", "the phases, bands and saddle relaxed again in r²SCAN, in our DFT code, with steps from PET-MAD (96 atoms): 826 s on 8 vCPUs (AMD EPYC).", "r²SCAN single points in our DFT code, with a search for lower electronic states (96 atoms): 208 s on 8 vCPUs (AMD EPYC).", "the phases, bands and saddle relaxed again in PBEsol, in our DFT code, with steps from PET-MAD (96 atoms): 2,313 s on 8 vCPUs (Intel Xeon).", "PBEsol single points in our DFT code, with a search for lower electronic states (96 atoms): 77 s on 8 vCPUs (AMD EPYC).", "the phases, bands and saddle relaxed again in LDA, in our DFT code, with steps from PET-MAD (96 atoms): 878 s on 8 vCPUs (Intel Xeon).", "LDA single points in our DFT code, with a search for lower electronic states (96 atoms): 97 s on 8 vCPUs (Intel Xeon).", "HSE06 single points in our DFT code, with a search for lower electronic states (96 atoms): 454 s on 16 vCPUs (AMD EPYC).", "r²SCAN+rVV10 single points in our DFT code, with a search for lower electronic states and Berry phases (96 atoms): 728 s on 8 vCPUs (Intel Xeon).", "r²SCAN single points in our DFT code, with a search for lower electronic states and Berry phases (96 atoms): 927 s on 8 vCPUs (Intel Xeon).", "PBEsol single points in our DFT code, with a search for lower electronic states and Berry phases (96 atoms): 191 s on 8 vCPUs (Intel Xeon).", "LDA single points in our DFT code, with a search for lower electronic states and Berry phases (96 atoms): 231 s on 8 vCPUs (Intel Xeon)."]}